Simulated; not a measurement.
{"formula": "Co5GaAl4", "space_group": "P4/mmm", "property": "Raman spectrum", "method": {"name": "harmonic modes at Γ, from force constants by displacements in r²SCAN", "program": "The DFT code, with our own scripts for the modes and their symmetries", "known_error": "In our tests on 8 metals, half of 23 measured Raman lines were met within 2.1%, but three were 13 to 15% off."}, "notes": ["The lines' areas aren't calculated.", "The magnetic order has less symmetry than the atoms, and the modes are averaged over its domains, so any splitting that it causes is left out.", "Scattering by magnons is left out.", "The k-points can move a metal's low modes far: in our tests a denser mesh raised one by half in one metal, and made a large imaginary one real in another.", "The remaining notes are on the crystal's structure and ground state.", "r²SCAN can give a metal moments that are too large, or that the real one lacks, and can choose the wrong order."], "caution": "Some of these results are doubtful; see the notes after them.", "structure": {"cell": {"a": 2.854, "c": 14.05}, "sites": [["Co", "1a", 0, 0, 0], ["Co", "2g", 0, 0, 0.1997], ["Co", "2g", 0, 0, 0.3998], ["Ga", "1d", 0.5, 0.5, 0.5], ["Al", "2h", 0.5, 0.5, 0.0998], ["Al", "2h", 0.5, 0.5, 0.299]], "relaxed_in": "r²SCAN", "starting_structure": "a calculated one from the Open Quantum Materials Database"}, "values": {"lines_allowed_by_symmetry": 8, "strongest_line_cm-1": null, "strongest_line_percent_of_area": null, "strongest_line_efficiency_1e-9_per_cm_per_sr": null, "total_efficiency_1e-9_per_cm_per_sr": null, "lines": [{"frequency_cm-1": 111, "symmetry": "Eg", "kinetic_energy_and_motion": "Co 73%, Al 27%"}, {"frequency_cm-1": 159, "symmetry": "A1g", "kinetic_energy_and_motion": "Co 80%, Al 20%"}, {"frequency_cm-1": 192, "symmetry": "Eg", "kinetic_energy_and_motion": "Co 92%"}, {"frequency_cm-1": 248, "symmetry": "A1g", "kinetic_energy_and_motion": "Co 98%"}, {"frequency_cm-1": 305, "symmetry": "Eg", "kinetic_energy_and_motion": "Al 92%"}, {"frequency_cm-1": 331, "symmetry": "Eg", "kinetic_energy_and_motion": "Al 73%, Co 27%"}, {"frequency_cm-1": 387, "symmetry": "A1g", "kinetic_energy_and_motion": "Al 79%, Co 21%"}, {"frequency_cm-1": 433, "symmetry": "A1g", "kinetic_energy_and_motion": "Al 98%"}], "optical_modes_by_where_symmetry_allows_them": {"Raman": "4A1g + 4Eg", "infrared": "5A2u + 5Eu"}}, "ground_state": {"method": "r²SCAN", "program": "dft", "energy_above_hull_meV_per_atom": 0, "magnetic_order": "antiferromagnetic"}, "notes_on_the_results": {"notes": ["In r²SCAN the crystal has no gap, so any laser would be in resonance.", "A separate calculation of its harmonic spectrum, by frozen waves, found no imaginary mode at its own wavevectors.", "The remaining notes are on the crystal's structure and ground state.", "In its magnetic order, a distortion strains the crystal by up to 1.5%, which is averaged out in the structure that is given."]}, "run_times": {"this_property": ["r²SCAN finite-difference Γ-point phonons with their ground state (20 atoms, 459 k-points, spin-polarised): 49 min on 16 vCPUs (AMD EPYC)."]}}